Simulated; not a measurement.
{"formula": "Rh2ZnSi", "space_group": "Fm-3m", "property": "relaxed structure and formation energy", "method": {"name": "r²SCAN", "program": "dft", "known_error": "On alloys and other crystals with few anions or none in our tests, it missed measured formation enthalpies by 0.05 eV per atom and volumes by 1.5% on average. Its competing phases and elements may have used any of our builds. Put on one zero, their energies agreed within 0.13 meV per atom in nine of ten, but about one magnetic run in fifty ended in another state."}, "notes": ["A learned potential took the relaxation's first steps, and DFT finished it. No distortion of lower symmetry was looked for, except any that an order of spins or orbitals brings, so the crystal may be unstable against one.", "The hull is built from a list of measured and predicted phases of these elements, in the same method. Most of those were relaxed by a learned potential and then loosely by DFT, which in a few left the potential's cell as it was.", "In our tests the cohesive energies of 22 transition metals missed by 0.4 eV per atom on average, and a compound carries its elements' errors in proportion.", "The states at the Fermi level are averaged over about 0.1 eV.", "The formation energy is relative to fcc Rh, hcp Zn and diamond Si.", "The relaxed crystal is itself among the listed phases, one from the Materials Project."], "caution": "Some of these results are doubtful; see the notes after them.", "values": {"formation_energy_eV_per_atom": -0.695, "energy_above_hull_meV_per_atom": 38, "cohesive_energy_eV_per_atom": 4.95, "band_gap_eV": 0.0, "states_at_fermi_level_per_eV_per_atom": 0.32, "unenhanced_sommerfeld_coefficient_mJ_per_K2_per_mol_of_atoms": 0.77, "density_g_per_cm3": 9.71, "volume_Å3_per_atom": 12.79, "magnetic_order": "none", "dimensions_of_bonding": 3, "is_polar": false, "nearest_neighbours_Å": {"Rh–Si": 2.55, "Rh–Zn": 2.55}, "neighbours": {"Rh": "4 Zn at 2.55 Å, 4 Si at 2.55 Å and 6 Rh at 2.95 Å", "Zn": "8 Rh at 2.55 Å and 6 Si at 2.95 Å", "Si": "8 Rh at 2.55 Å and 6 Zn at 2.95 Å"}, "lowest_mixture_of_other_formulas": [{"formula": "Rh3Zn2Si", "space_group": "Cmmm", "share_of_atoms": 0.75, "formation_energy_eV_per_atom": -0.696, "structure_is_from": "Alexandria"}, {"formula": "RhSi", "space_group": "Pnma", "share_of_atoms": 0.25, "formation_energy_eV_per_atom": -0.846, "structure_is_from": "the Materials Project"}], "energy_above_that_mixture_meV_per_atom": 38}, "structure": {"cell": {"a": 5.893}, "sites": [["Rh", "8c", 0.25, 0.25, 0.25], ["Zn", "4a", 0, 0, 0], ["Si", "4b", 0.5, 0.5, 0.5]], "relaxed_in": "r²SCAN", "before_relaxation": {"source": "a calculated one from the Materials Project", "space_group": "Fm-3m", "cell": {"a": 5.899}, "sites": [["Rh", "8c", 0.25, 0.25, 0.25], ["Zn", "4a", 0, 0, 0], ["Si", "4b", 0.5, 0.5, 0.5]]}}, "notes_on_the_results": {"notes": ["Another structure of this formula, one from OQMD in space group P4/mmm, lies 23 meV per atom below the crystal. That structure has a formation energy of −0.718 eV per atom and 13.0 Å³ per atom, and is listed with 4 atoms in its primitive cell. On its own mesh of k-points, that structure's gap is zero in r²SCAN.", "No lower state came from starting with parallel spins."]}, "run_times": {"relaxation_and_ground_state": ["The learned potential PET-MAD, first guess at the structure, which DFT may not use (4 atoms): 17 s on 4 vCPUs (AMD EPYC).", "r²SCAN single point, 4 runs (4 atoms): from 2 s (9×9×9 k-mesh, light settings) to 5 s (6×6×6 k-mesh, spin-polarised) on 4 vCPUs, summing to 15 s.", "r²SCAN relaxation, 2 runs (4 atoms): 6 s (9×9×9 k-mesh, 5 steps) and 13 s (16×16×16 k-mesh, 4 steps) on 4 vCPUs (Intel Xeon).", "r²SCAN single point with band energies (4 atoms, 1,024 k-points, bands at 145 k-points): 11 s on 4 vCPUs (Intel Xeon Platinum 8259CL).", "Together these used 4.1 vCPU-minutes."]}}